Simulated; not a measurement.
{"material": "amorphous SiO₂/largely crystalline HfO₂ with an oxide layer of 50% Ca and 50% Y", "family": "dipole layers between amorphous silica and largely crystalline hafnia", "design": {"dopant": "Ca", "codopant": "Y", "share": 50}, "added_cations_1e14_per_cm2": {"Ca": 3.63, "Y": 3.63}, "method": "Learned potentials made this structure. NEP89 quenched the two films, and PET-MAD relaxed them, and then, with every mass set to 25 u, melted the middle of the stack at 5000 K, held it at 3200 K for 4.5 ps, cooled it to 1400 K in 9 ps and then to 100 K, and relaxed it. r²SCAN at 500 eV (PAW, Γ point, dipole correction) then relaxed it for up to 12 steps, towards 0.12 eV/Å. Atoms tagged 0 stayed where the potentials put them, and those tagged 2 moved as one body. The undoped stacks' and crystalline oxides' values were calculated beforehand in the DFT code, with the same PAW files. A threshold shift is the vacuum step of a blank, which is the same stack with a layer of HfO₂, less this stack's.", "check_against_measurements": "This method missed its check: for six elements, differences between mean shifts were 0.32 V off, where 0.25 was allowed and predicting no change gives 0.44. That supports a large change's direction, and not its size. The other quantities are unchecked. No measured shift was compared for Ca. Measured with Y alone, in other stacks: −0.14 V for 0.1 nm of its oxide, and −0.22 V for 0.7 nm (Zheng et al., IEEE Transactions on Electron Devices, 2022).", "limits": "There is no silicon channel, gate metal or fixed charge, and the layer was put at the interface by hand. The potentials have no explicit long-range electrostatics. PET-MAD's energies favour large dipoles more than r²SCAN's do, so it probably exaggerates differences between layers. The slab's free faces can set its gap. The melt's height is fixed by an assumed volume for each oxide, which the added thickness mostly repeats.", "note": "This is one small glass. Its step scatters from glass to glass by 0.6 to 1.2 V, depending on the layer, so only the mean of many is a prediction. A state's shares are as the DFT code divides it among the atoms, and another division would give other shares.", "zero_of_the_shifts": "The blank only adds HfO₂ to HfO₂, which should shift nothing, yet its vacuum step lies 0.26 ± 0.05 V from that of the stack with no layer, for an unknown cause. So the zero of these shifts is unsure by about that much, and those from the blank were mostly more negative than the measured ones.", "threshold_shift_of_all_cells_V": {"mean": -0.735, "standard_error": 0.08, "cells": 128, "mean_from_the_stack_with_no_layer": -0.47}, "r2SCAN": {"vacuum_step_hafnia_less_silica_eV": -0.897, "slab_gap_eV": 4.347, "highest_filled_state_shares": {"O": 0.93, "Si": 0.01, "Hf": 0.0, "Y": 0.04, "Ca": 0.01}, "lowest_empty_state_shares": {"O": 0.47, "Si": 0.01, "Hf": 0.43, "Y": 0.02, "Ca": 0.06}, "threshold_shift_V": -0.472, "largest_force_left_eV_per_angstrom": 0.114, "dopants": {"Ca": {"effective_coordination_number": 4.91, "oxygen_bond_angstrom": 2.313, "share_of_its_oxygens_on_Si": 0.35, "share_of_its_oxygens_on_Hf": 0.59}, "Y": {"effective_coordination_number": 5.06, "oxygen_bond_angstrom": 2.244, "share_of_its_oxygens_on_Si": 0.47, "share_of_its_oxygens_on_Hf": 0.53}}, "Si_O_Si_bridges": 42, "oxygens_on_one_Si": 12, "O_O_bonds": 0}, "structure_from_the_learned_potentials": {"cell_angstrom": [10.5, 10.5, 29.0], "elements": "O O Si O O O O Si Si O O Si O O O Si O O Si Si Si O O Si O O O Si O O Si Si O O O O O Si Si O O O Si Si O O Si O O Si O O O O O O O O O Si O Si Si O O O O Si Si O O Si Hf O O O Hf Hf O O O Hf O Hf O Hf Hf O O Hf Hf O O O O Hf O O O O Hf Hf O Hf Hf O O O O O O O O O Hf Hf Hf Hf O O O O O Hf O O Hf O O O O Hf O O O Hf Hf O O O Hf O O O O O O Y O O Y Ca O Ca O O Ca Y O Y Ca O", "tags": "100010111010110001101101111100110011101101010001000101011110010100001000112212121111212222222122211212122112112211121222122111111112122211221221111111111111111111", "positions_angstrom": [[8.035, 2.742, 12.843], [0.514, 7.755, 8.072], [7.578, 5.099, 6.11], [5.448, 2.96, 7.465], [8.0, 7.479, 14.128], [6.96, 9.418, 5.893], [9.81, 2.798, 10.882], [8.208, 2.795, 11.253], [2.673, 0.518, 9.536], [1.35, 4.02, 5.526], [10.338, 6.465, 14.648], [0.034, 3.964, 6.51], [1.318, 1.358, 9.815], [2.043, 9.238, 13.035], [3.249, 5.728, 5.756], [6.077, 6.374, 8.364], [7.47, 6.648, 5.537], [9.865, 6.233, 9.84], [0.407, 1.614, 11.154], [3.808, 7.034, 6.52], [5.909, 4.5, 10.646], [2.764, 4.021, 13.844], [5.039, 7.69, 5.692], [8.92, 9.623, 11.489], [1.004, 6.545, 11.933], [8.086, 9.557, 10.105], [7.55, 1.49, 10.486], [3.51, 5.438, 13.681], [6.71, 7.757, 7.797], [0.316, 5.029, 7.702], [7.909, 0.467, 9.305], [8.885, 6.119, 13.964], [4.504, 6.445, 7.894], [2.979, 3.756, 7.597], [10.062, 0.25, 11.507], [9.598, 8.178, 11.689], [7.446, 3.991, 10.454], [4.164, 3.02, 8.422], [9.971, 6.644, 11.389], [5.078, 9.153, 15.951], [4.05, 3.232, 5.274], [1.957, 6.05, 9.585], [5.555, 2.891, 5.858], [8.458, 9.022, 14.216], [9.461, 0.794, 8.704], [3.743, 1.508, 8.83], [9.966, 0.881, 7.175], [3.273, 0.125, 11.006], [0.534, 10.145, 6.862], [2.902, 4.169, 6.006], [2.411, 9.718, 8.602], [5.989, 6.003, 9.946], [6.595, 4.036, 5.346], [3.434, 5.741, 12.021], [0.008, 2.388, 6.898], [2.65, 6.674, 14.389], [1.372, 2.061, 12.35], [4.886, 5.539, 14.553], [9.074, 5.732, 12.388], [0.559, 6.25, 8.713], [9.084, 4.483, 5.945], [3.28, 9.27, 11.981], [1.488, 8.949, 7.516], [4.672, 3.715, 9.814], [8.576, 0.774, 6.365], [6.12, 1.372, 5.683], [6.996, 5.216, 7.646], [7.029, 0.372, 6.619], [2.418, 6.571, 11.078], [2.605, 8.134, 6.63], [6.599, 0.377, 8.244], [6.583, 7.89, 6.173], [3.992, 0.274, 19.592], [5.311, 1.707, 19.066], [6.423, 5.536, 23.718], [1.504, 0.288, 21.912], [4.2, 3.697, 19.538], [2.615, 9.035, 22.194], [0.513, 2.154, 16.025], [9.281, 3.786, 21.714], [5.513, 6.957, 17.796], [1.394, 2.141, 17.822], [5.12, 1.851, 13.924], [9.532, 3.806, 19.62], [3.981, 2.038, 23.683], [1.195, 8.116, 14.413], [0.029, 0.285, 23.3], [4.034, 0.289, 21.718], [9.23, 2.038, 23.674], [2.618, 2.038, 22.203], [7.865, 5.535, 22.191], [9.228, 5.541, 23.67], [6.425, 9.031, 23.719], [0.063, 10.498, 17.688], [1.172, 2.036, 23.726], [5.28, 0.282, 23.303], [4.032, 3.785, 21.719], [2.616, 0.391, 18.073], [0.311, 4.135, 17.89], [6.751, 3.784, 21.912], [9.447, 7.331, 19.588], [5.278, 7.283, 23.297], [0.156, 5.556, 19.993], [5.279, 3.784, 23.304], [7.867, 2.035, 22.196], [8.127, 5.548, 20.119], [2.911, 5.458, 20.088], [1.502, 3.786, 21.913], [8.26, 4.931, 14.827], [2.929, 7.167, 18.054], [9.279, 7.285, 21.707], [6.751, 0.284, 21.909], [2.784, 8.975, 19.974], [8.161, 9.011, 20.013], [7.006, 2.315, 18.058], [0.026, 3.786, 23.302], [1.607, 5.55, 18.593], [2.615, 5.538, 22.197], [1.171, 5.538, 23.72], [9.283, 0.29, 21.712], [1.937, 8.67, 16.114], [4.029, 7.283, 21.713], [6.424, 2.032, 23.723], [9.365, 0.184, 19.512], [8.109, 2.15, 19.976], [0.102, 2.015, 19.368], [1.523, 9.022, 18.146], [5.368, 5.586, 19.985], [2.778, 3.764, 18.07], [8.016, 0.449, 17.99], [2.965, 2.086, 20.121], [0.026, 7.285, 23.294], [8.2, 6.992, 17.962], [1.498, 7.286, 21.902], [3.982, 9.034, 23.669], [7.865, 9.035, 22.189], [6.762, 5.562, 18.571], [0.376, 7.122, 17.965], [6.749, 7.285, 21.901], [1.173, 9.033, 23.719], [4.316, 7.374, 19.56], [9.23, 9.036, 23.664], [3.98, 5.538, 23.674], [9.997, 9.353, 14.568], [8.208, 4.032, 18.064], [5.232, 9.171, 19.306], [7.965, 9.777, 12.83], [6.463, 3.551, 14.17], [7.382, 2.182, 16.095], [0.142, 9.028, 19.689], [5.672, 10.344, 14.263], [6.758, 8.942, 17.591], [7.647, 9.794, 15.369], [9.472, 5.562, 16.685], [3.007, 8.058, 10.912], [5.653, 3.932, 18.03], [0.712, 3.334, 14.0], [9.218, 0.771, 16.095], [4.659, 9.251, 12.758], [4.11, 7.335, 16.037], [3.708, 2.545, 12.317], [5.54, 4.162, 12.172]]}, "structure_after_r2SCAN": {"cell_angstrom": [10.5, 10.5, 29.0], "elements": "O O Si O O O O Si Si O O Si O O O Si O O Si Si Si O O Si O O O Si O O Si Si O O O O O Si Si O O O Si Si O O Si O O Si O O O O O O O O O Si O Si Si O O O O Si Si O O Si Hf O O O Hf Hf O O O Hf O Hf O Hf Hf O O Hf Hf O O O O Hf O O O O Hf Hf O Hf Hf O O O O O O O O O Hf Hf Hf Hf O O O O O Hf O O Hf O O O O Hf O O O Hf Hf O O O Hf O O O O O O Y O O Y Ca O Ca O O Ca Y O Y Ca O", "tags": "100010111010110001101101111100110011101101010001000101011110010100001000112212121111212222222122211212122112112211121222122111111112122211221221111111111111111111", "positions_angstrom": [[7.974, 2.749, 12.808], [0.514, 7.755, 8.072], [7.578, 5.099, 6.11], [5.448, 2.96, 7.465], [7.792, 7.491, 13.907], [6.96, 9.418, 5.893], [9.748, 2.787, 10.819], [8.152, 2.76, 11.22], [2.67, 0.52, 9.531], [1.35, 4.02, 5.526], [10.148, 6.49, 14.464], [0.034, 3.964, 6.51], [1.318, 1.372, 9.795], [1.807, 9.317, 12.865], [3.249, 5.728, 5.756], [6.077, 6.374, 8.364], [7.47, 6.648, 5.537], [9.826, 6.242, 9.781], [0.36, 1.622, 11.105], [3.808, 7.034, 6.52], [5.889, 4.515, 10.608], [2.581, 4.102, 13.811], [5.039, 7.69, 5.692], [8.9, 9.621, 11.41], [0.949, 6.547, 11.869], [8.117, 9.498, 10.001], [7.536, 1.412, 10.5], [3.358, 5.49, 13.629], [6.71, 7.757, 7.797], [0.316, 5.029, 7.702], [7.912, 0.442, 9.283], [8.693, 6.143, 13.79], [4.504, 6.445, 7.894], [2.979, 3.756, 7.597], [10.044, 0.243, 11.447], [9.58, 8.181, 11.676], [7.382, 3.918, 10.373], [4.164, 3.02, 8.422], [9.918, 6.649, 11.324], [4.818, 9.426, 16.012], [4.05, 3.232, 5.274], [1.955, 6.057, 9.555], [5.555, 2.891, 5.858], [8.228, 9.032, 14.056], [9.461, 0.794, 8.704], [3.743, 1.508, 8.83], [9.966, 0.881, 7.175], [3.273, 0.122, 10.993], [0.534, 10.145, 6.862], [2.902, 4.169, 6.006], [2.411, 9.718, 8.602], [6.004, 6.024, 9.943], [6.595, 4.036, 5.346], [3.358, 5.669, 11.947], [0.008, 2.388, 6.898], [2.484, 6.772, 14.204], [1.285, 2.105, 12.309], [4.72, 5.624, 14.494], [8.963, 5.718, 12.238], [0.559, 6.25, 8.713], [9.084, 4.483, 5.945], [3.176, 9.3, 11.998], [1.488, 8.949, 7.516], [4.632, 3.751, 9.796], [8.576, 0.774, 6.365], [6.12, 1.372, 5.683], [6.996, 5.216, 7.646], [7.029, 0.372, 6.619], [2.385, 6.577, 11.048], [2.605, 8.134, 6.63], [6.599, 0.377, 8.244], [6.583, 7.89, 6.173], [3.79, 0.328, 19.292], [5.099, 1.783, 18.804], [6.2, 5.603, 23.403], [1.281, 0.355, 21.597], [3.983, 3.747, 19.221], [2.392, 9.102, 21.879], [0.297, 2.19, 15.799], [9.057, 3.853, 21.399], [5.31, 7.054, 17.54], [1.197, 2.174, 17.59], [4.869, 2.007, 13.812], [9.315, 3.872, 19.321], [3.757, 2.105, 23.367], [0.977, 8.162, 14.212], [-0.195, 0.352, 22.984], [3.811, 0.356, 21.403], [9.006, 2.104, 23.358], [2.394, 2.105, 21.888], [7.642, 5.602, 21.875], [9.004, 5.608, 23.354], [6.201, 9.098, 23.404], [-0.117, 10.584, 17.44], [0.948, 2.103, 23.411], [5.056, 0.349, 22.988], [3.808, 3.852, 21.404], [2.425, 0.448, 17.774], [0.107, 4.173, 17.623], [6.527, 3.85, 21.596], [9.238, 7.398, 19.287], [5.055, 7.35, 22.982], [-0.058, 5.628, 19.679], [5.055, 3.851, 22.989], [7.643, 2.102, 21.881], [7.904, 5.6, 19.803], [2.692, 5.53, 19.776], [1.278, 3.853, 21.598], [8.056, 4.986, 14.673], [2.725, 7.24, 17.761], [9.055, 7.352, 21.392], [6.528, 0.351, 21.594], [2.558, 9.045, 19.664], [7.943, 9.075, 19.69], [6.79, 2.358, 17.798], [-0.197, 3.853, 22.987], [1.403, 5.616, 18.284], [2.392, 5.604, 21.881], [0.947, 5.605, 23.405], [9.059, 0.356, 21.396], [1.766, 8.763, 15.86], [3.806, 7.35, 21.397], [6.2, 2.099, 23.408], [9.184, 0.249, 19.235], [7.879, 2.23, 19.679], [-0.111, 2.078, 19.13], [1.323, 9.092, 17.881], [5.153, 5.625, 19.682], [2.571, 3.82, 17.765], [7.844, 0.526, 17.724], [2.723, 2.145, 19.792], [-0.197, 7.352, 22.979], [7.989, 7.049, 17.68], [1.274, 7.353, 21.587], [3.758, 9.1, 23.354], [7.642, 9.101, 21.873], [6.534, 5.614, 18.264], [0.17, 7.2, 17.671], [6.526, 7.352, 21.586], [0.949, 9.099, 23.404], [4.104, 7.427, 19.277], [9.007, 9.103, 23.349], [3.756, 5.605, 23.359], [9.763, 9.348, 14.468], [7.994, 4.071, 17.749], [5.027, 9.22, 19.134], [7.864, 9.817, 12.663], [6.302, 3.611, 14.097], [7.104, 2.131, 15.818], [-0.067, 9.086, 19.417], [5.436, 10.57, 14.341], [6.595, 9.026, 17.48], [7.402, 9.787, 15.2], [9.277, 5.627, 16.475], [3.016, 8.049, 10.944], [5.439, 3.982, 17.715], [0.515, 3.418, 13.882], [9.039, 0.805, 15.829], [4.447, 9.268, 12.956], [3.928, 7.554, 15.815], [3.546, 2.705, 12.223], [5.511, 4.242, 12.128]]}, "run_times": ["melt and quench of 2 cells with the learned potential PET-MAD, 64 runs (162 atoms): 2,284 to 5,014 s each on 4 vCPUs (AMD EPYC, Intel Xeon).", "r²SCAN relaxation, 128 runs (162 atoms): 101 to 951 s each on 16 vCPUs (AMD EPYC, Intel Xeon).", "HSE06 single point, 4 runs (162 atoms): 421 to 576 s each on 16 vCPUs (AMD EPYC)."]}